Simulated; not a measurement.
{"formula": "Cu3(AsF6)F6", "space_group": "Im-3m", "property": "electric field gradients and quadrupole couplings", "method": {"name": "r²SCAN", "program": "dft", "known_error": "In our tests on 74 crystals, none a known magnet or with a U, 83 quadrupole couplings lay typically 10% from the measured ones, but small ones can be far off, and in four salts with nearly degenerate d orbitals Fe's Mössbauer splittings were mostly 1.6 to 3 times too large."}, "notes": ["The gradients are for atoms at rest. Vzz is the tensor's principal value of largest size. A coupling is the size of eQVzz/h, for the isotope's tabulated quadrupole moment Q (Stone, IAEA, INDC(NDS)-0833, 2021). A site's number counts its element's sites in the structure's order.", "The gradients are those of the magnetic state, whose order, uneven filling of the orbitals or slight distortion can give a site a gradient or an asymmetry that the structure's symmetry forbids. Where it makes a site's atoms differ, the largest is given. An NQR line leaves out the hyperfine field of that order, which would split it.", "The remaining notes are on the crystal's structure and ground state.", "Without a U, r²SCAN can turn an insulating oxide or halide with moments into a metal.", "r²SCAN can give a metal moments that are too large, or that the real one lacks, and can choose the wrong order."], "caution": "Some of these results are doubtful; see the notes after them.", "structure": {"cell": {"a": 7.601}, "sites": [["Cu", "6b", 0, 0.5, 0.5], ["As", "2a", 0, 0, 0], ["F", "12d", 0.25, 0, 0.5], ["F", "12e", 0.2275, 0, 0]], "relaxed_in": "r²SCAN", "starting_structure": "a calculated one from the Materials Project"}, "values": {"sites": {"Cu": {"Vzz_1e21_V_per_m2": -10.5, "asymmetry": 0.0, "Vzz_axis": "along ⟨100⟩ (towards a neighbouring F)", "isotope": "63Cu", "quadrupole_coupling_size_MHz": 55.7, "highest_NQR_line_MHz": 27.9}, "As": {"Vzz_1e21_V_per_m2": 0.0}, "F1": {"Vzz_1e21_V_per_m2": 21.4, "asymmetry": 0.0}, "F2": {"Vzz_1e21_V_per_m2": 22.9, "asymmetry": 0.0}}}, "ground_state": {"method": "r²SCAN", "program": "dft", "energy_above_hull_meV_per_atom": 53, "magnetic_order": "antiferromagnetic"}, "notes_on_the_results": {"notes": ["Among the atoms of Cu, Vzz lies along 3 different directions.", "By Löwdin's projections, Cu's d orbitals hold 8.99 electrons, and dxy + dx²−y² − (dxz + dyz)/2 − dz² is −0.42, with z along the axis of Vzz. These counts move charge from anions to cations, so they compare only between sites with like neighbours, and to about 0.03 electron. A positive imbalance makes Vzz more positive, but uneven p orbitals, which aren't counted, often outweigh it.", "At F1 and F2, a coarser mesh of k-points may change the gradient by up to a quarter, or by 0.04 × 10²¹ V/m² where it is small.", "The remaining notes are on the crystal's structure and ground state.", "The ground state's Fermi level lies about 0.2 eV below a gap of about 0.9 eV, with 2 holes between them for every 32 atoms."]}, "run_times": {"this_property": ["r²SCAN single point with electric field gradients, 2 runs (32 atoms, spin-polarised): 23 s (128 k-points) and 31 s (256 k-points) on 16 vCPUs (AMD EPYC).", "r²SCAN single point (32 atoms, 500 k-points, spin-polarised): 44 s on 16 vCPUs (AMD EPYC).", "Together these used 26 vCPU-minutes."]}}